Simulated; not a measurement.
{"formula": "Y2Rh5Zn2Sb", "space_group": "P4/mbm", "property": "orbital make-up of the electronic states", "method": {"name": "r²SCAN, with Löwdin's projections of the states", "program": "our DFT code", "known_error": "In our tests on 61 crystals, our DFT code and VASP agreed within 0.05 eV on a centre and 1 point on a share nine times in ten, but another choice of orbitals often changes a share by 10 to 60% of itself, and typically moves a centre by 0.1 eV, or by 0.3 for an early metal's d and 0.7 for a metal's p."}, "notes": ["Our DFT code projects the states on free atoms' orbitals, made orthogonal by Löwdin's method, and our own script averages over energy, so counts and shares are approximate.", "A shell's centre is the mean energy of the middle 80% of its filled states, over all its element's atoms, and its marks are the means around their 10% and 90% points. Its count includes its share of the bonds, so a formally empty shell has one too.", "In our tests against measurement (in arXiv:1505.05245 and arXiv:2007.11150), r²SCAN put the d states of Zn and Cd 1.6 to 3.2 eV too high.", "Energies are from the Fermi level, and states are counted down to −12 eV, or −17 for Y 4d, Zn 3d, Sb 5s and Sb 5p. A shell may have gaps between its marks, so its centre is a mean and needn't be a level. Weight in a distant band can pull a mark far out, and the centre too.", "Densities of states are of both spins, and are converged to about 5%, except beside narrow peaks and in dips. Those at the Fermi level are averaged over about 0.1 eV, so beside a steep edge they take in its tail.", "The rest of the states lies in shells that aren't named, such as most elements' outer s, or in no orbital, as between the atoms. Most metals' empty p shells aren't projected on, so their neighbours' counts and shares take in part of that weight.", "The d shell of Y is wide enough to take in part of the neighbours' states, so its weight in the filled states and at the Fermi level can be too high.", "These states are calculated without spin–orbit coupling, which would split Sb 5p."], "values": {"filled_shells": {"Y 4d": {"electrons_per_atom": 2.1, "centre_eV": -2.63, "lower_mark_eV": -5.7, "upper_mark_eV": -0.6}, "Rh 4d": {"electrons_per_atom": 8.6, "centre_eV": -2.14, "lower_mark_eV": -4.1, "upper_mark_eV": -0.8}, "Zn 3d": {"electrons_per_atom": 9.9, "centre_eV": -7.23, "lower_mark_eV": -7.4, "upper_mark_eV": -6.6}, "Sb 5s": {"electrons_per_atom": 1.5, "centre_eV": -10.28, "lower_mark_eV": -11.1, "upper_mark_eV": -5.8}, "Sb 5p": {"electrons_per_atom": 3.3, "centre_eV": -4.02, "lower_mark_eV": -5.9, "upper_mark_eV": -1.0}}, "states_at_the_fermi_level_per_eV_per_atom": 0.43, "mean_states_per_eV_per_atom_in_ranges_from_the_fermi_level": {"−1.5 to 0 eV": 1.11, "−0.3 to 0 eV": 0.56, "0 to 0.3 eV": 0.29, "0 to 1.5 eV": 0.34}, "shares_at_the_fermi_level_percent": {"Rh 4d": 52, "Y 4d": 16, "Sb 5p": 8, "Sb 5s": 1, "Zn 3d": 1, "the rest": 22}, "states_at_the_fermi_level_per_eV_per_atom_of_its_element": {"Y 4d": 0.34, "Rh 4d": 0.44, "Zn 3d": 0.015, "Sb 5s": 0.058, "Sb 5p": 0.36}}, "structure": {"cell": {"a": 9.635, "c": 3.618}, "sites": [["Y", "4g", 0.1737, 0.6737, 0], ["Rh", "2c", 0, 0.5, 0.5], ["Rh", "8j", 0.0681, 0.2056, 0.5], ["Zn", "4g", 0.3765, 0.8765, 0], ["Sb", "2a", 0, 0, 0]], "relaxed_in": "r²SCAN", "starting_structure": "a calculated one from the Alexandria database"}, "ground_state": {"method": "r²SCAN", "program": "our DFT code", "energy_above_hull_meV_per_atom": 20, "magnetic_order": "none"}, "notes_on_the_results": {"notes": ["Within 1.5 eV of the Fermi level the density of states, per eV and atom and averaged over about 0.1 eV, is highest (1.58) at the lower end of that range. Within 1.5 eV of the Fermi level it is lowest (0.19) at +0.35 eV."]}, "run_times": {"this_property": ["Our DFT code, r²SCAN single point with density of states (20 atoms, 160 k-points, 882-point k-mesh for the density of states): 97 s on 16 vCPUs (Intel Xeon)."]}}